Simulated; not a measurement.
{"formula": "LuN", "space_group": "Fm-3m", "property": "effective masses", "method": {"name": "r²SCAN without spin–orbit coupling or phonons, as the bare bands' conductivity masses, averaged over each edge's carriers at 300 K", "program": "The DFT code and BoltzTraP2 26.3.1"}, "notes": ["The distance to the next band is the least at one k-point, among the states within 0.1 eV of the edge."], "caution": "Some of these results are doubtful; see the notes after them.", "structure": {"cell": {"a": 4.737}, "sites": [["Lu", "4a", 0, 0, 0], ["N", "4b", 0.5, 0.5, 0.5]], "relaxed_in": "r²SCAN", "starting_structure": "a measured one from the Crystallography Open Database"}, "values": {"electron_mass_mₑ": 0.18, "electron_density_of_states_mass_mₑ": 0.52, "effective_density_of_conduction_states_at_300_K_per_cm3": 9.5e+18, "conduction_bottom_at": "X", "distance_to_the_next_conduction_band_eV": "over 5", "hole_mass_mₑ": 0.45, "hole_density_of_states_mass_mₑ": 1.0, "effective_density_of_valence_states_at_300_K_per_cm3": 2.7e+19, "valence_top_at": "Γ", "distance_to_the_next_valence_band_eV": 0.0}, "ground_state": {"method": "r²SCAN", "program": "dft", "energy_above_hull_meV_per_atom": 0, "magnetic_order": "none"}, "notes_on_the_results": {"notes": ["Electrons, whose edge lies at X: 0.18 mₑ in all directions. Their density-of-states mass, with all bands and valleys, is 0.52 mₑ. At the edge's own wavevector, the next band lies 7.72 eV higher. Among the states within 0.1 eV of the edge, that vertical distance falls to about 7.49 eV.", "Three bands meet at the valence top.", "The gap of these bands, 0.20 eV, is well under HSE06's with spin–orbit coupling, 0.81, so a light band's mass is probably too light.", "The remaining notes are on the crystal's structure and ground state.", "In r²SCAN, a gap as narrow as this crystal's is often half the real one, or less."], "on_the_method": {"known_error": "These bands' gap is far from HSE06's, which our tests don't cover, and a light band's mass can then be off by a factor of two or more."}}, "run_times": {"this_property": ["r²SCAN single point with band energies, 6 runs (2 atoms, 9×9×9 k-mesh): from 3 s (bands at 201 k-points) to 5 s (bands at 320 k-points) on 4 vCPUs (AMD EPYC), summing to 25 s.", "BoltzTraP2, band interpolation and Boltzmann transport (2 atoms, 4 bands, 430 irreducible k-points): 55 s on 4 vCPUs (AMD EPYC).", "Together these used 5.3 vCPU-minutes."]}}